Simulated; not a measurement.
{"formula": "YbPd", "space_group": "Pm-3m", "property": "surface energy and work function", "of": {"face": "(1 1 1)", "terminations": ["Yb, with Pd at 1.00 Å beneath it as cut", "Pd, with Yb at 1.00 Å beneath it as cut"]}, "method": {"name": "r²SCAN on a slab", "program": "dft"}, "notes": ["The slab's two sides differ, so its energy and stress are their means, and any pair of numbers is in the order of the terminations.", "The slab is bare and stoichiometric. A learned potential (PET-OMat) chose its cut and starting positions, from which r²SCAN relaxed it, with its middle held.", "The values leave out spin–orbit coupling.", "The remaining notes are on the crystal's structure and ground state.", "A real form can lie above another if it is made at high pressure or temperature. DFT can also misrank two forms, as r²SCAN puts rutile above anatase, and hcp Co above bcc.", "r²SCAN binds trivalent Yb too weakly, by about 0.6 eV for each Yb atom beyond its usual error, and divalent YbCl₂ by 0.4, in our tests against measurement. It also puts Yb's filled 4f levels too high, which narrows the gap of a compound of divalent Yb or closes it."], "caution": "Some of these results are doubtful; see the notes after them.", "values": {"mean_surface_energy_J_per_m2": null, "work_function_eV": null}, "structure": {"cell": {"a": 3.466}, "sites": [["Yb", "1a", 0, 0, 0], ["Pd", "1b", 0.5, 0.5, 0.5]], "relaxed_in": "r²SCAN", "starting_structure": "a measured one from the Crystallography Open Database", "slab": {"atoms": 24, "thickness_A": 12.0, "surface_cell": {"a": 4.9, "b": 8.49, "gamma": 90.0}}}, "ground_state": {"method": "r²SCAN", "program": "dft", "energy_above_hull_meV_per_atom": 16, "magnetic_order": "antiferromagnetic", "kind_of_order_is_decided_in_this_method": false}, "notes_on_the_results": {"notes": ["Those differ slightly, which adds to the error of any difference between the runs, and can by itself fail a check.", "The slab, or the cell that it's set against, may not have kept the crystal's state of spins and orbitals. So its figures are unreliable, and none is given as a value.", "The cut breaks 28.8 Yb–Pd (3.00 Å), 14.4 Pd–Pd (3.46 to 3.47 Å) and 14.4 Yb–Yb (3.46 to 3.47 Å) bonds per nm², for the two new faces together.", "The remaining notes are on the crystal's structure and ground state.", "The crystal lies 16 meV per atom above another structure of this formula, one built by analogy with a form of YPd, in space group Cmcm.", "The magnetic order is undecided, since the lowest states are too close to rank with confidence. DFT often gives a metal weak moments that the real one lacks, so this one's may not be real.", "Spin–orbit coupling takes the ground state's density of states at the Fermi level from 2.22 to 4.00 per eV per atom. So large a change may come from a sharp peak, and is then unreliable.", "Spin–orbit coupling takes the ground state's largest spin moment from 0.32 to 0.21 μB."], "on_the_method": {"known_error": "None applies, since it gives no value."}}, "run_times": {"this_property": ["The learned potential PET-OMat, first guess at the structure, which DFT may not use (4 atoms): 11 s on 4 vCPUs (AMD EPYC).", "The learned potential PET-OMat, screening and relaxations of candidate slabs, 3 runs (at most 96 atoms): from 21 s (1 face) to 58 s (7 faces) on 16 vCPUs (AMD EPYC), summing to 2.0 min.", "r²SCAN relaxation in a fixed cell, with its SCF unconverged, 3 runs (spin-polarised, cell with vacuum): from 6.6 min (12 atoms, 88 k-points) to 35 min (24 atoms, 40 k-points) on 16 vCPUs (AMD EPYC), summing to 63 min.", "r²SCAN relaxation in a fixed cell, 2 runs (12 atoms, spin-polarised, cell with vacuum, 4 steps): 4.6 min (64 k-points) and 24 min (88 k-points) on 16 vCPUs (AMD EPYC).", "r²SCAN relaxation in a fixed cell, 2 runs (24 atoms, 40 k-points, spin-polarised, cell with vacuum): 88 min (4 steps) and 99 min (5 steps) on 32 vCPUs (AMD EPYC).", "r²SCAN single point, with its SCF unconverged, 4 runs (spin-polarised, cell with vacuum): from 9.5 min (12 atoms, 192 k-points) to 59 min (24 atoms, 84 k-points) on 16 vCPUs (AMD EPYC), summing to 2.6 h.", "r²SCAN single point, 4 runs (spin-polarised, cell with vacuum): from 12 min (12 atoms, 192 k-points) to 2.2 h (24 atoms, 84 k-points) on 32 vCPUs, summing to 6.2 h.", "r²SCAN single point (12 atoms, 144 k-points, spin-polarised, cell with vacuum): 12 min on 16 vCPUs (AMD EPYC).", "r²SCAN single point, 3 runs (4 atoms, spin-polarised): from 31 s (2,736 k-points) to 93 s (2,772 k-points) on 4 vCPUs (AMD EPYC), summing to 3.3 min.", "r²SCAN single point (12 atoms, 144 k-points, spin-polarised, cell with vacuum): 36 s on 16 vCPUs (AMD EPYC).", "r²SCAN relaxation in a fixed cell, 2 runs (spin-polarised, cell with vacuum, 4 steps): 1.8 min (12 atoms, 64 k-points) and 3.6 min (24 atoms, 40 k-points) on 16 vCPUs (AMD EPYC).", "Together these used 370 vCPU-hours.", "These runs were for 6 cuts of its faces together."]}}